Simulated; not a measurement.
{"formula": "Y2Si2O7", "space_group": "C2/m", "property": "pair of antisites", "of": {"defect": "Si and Y on each other's sites", "charge": 0}, "method": {"name": "r²SCAN supercell, relaxed in a fixed cell", "program": "dft", "known_error": "It wasn't checked against measurement; in seven tests a larger cell changed it by up to 0.34 eV, and may change it by more where the two atoms aren't neighbours or leave their sites."}, "notes": ["Two nearby atoms of unlike elements, from among Si and Y, were exchanged in a supercell of 88 atoms that repeats every 10.5 Å, and all atoms were relaxed in the fixed cell.", "Only the neutral defect was calculated, though in a crystal with a gap a charged one may cost less.", "The remaining notes are on the crystal's structure and ground state.", "The gap in r²SCAN is typically 20 to 30% too narrow, by our tests."], "values": {"energy_to_exchange_two_nearby_atoms_eV": 4.34}, "structure": {"cell": {"a": 6.884, "b": 8.992, "c": 4.733, "beta": 101.81}, "sites": [["Y", "4g", 0, 0.3066, 0], ["Si", "4i", 0.2178, 0, 0.4127], ["O", "2c", 0, 0, 0.5], ["O", "4i", 0.3798, 0, 0.7143], ["O", "8j", 0.2357, 0.1489, 0.2224]], "relaxed_in": "r²SCAN", "starting_structure": "a measured one from the Crystallography Open Database"}, "ground_state": {"method": "r²SCAN", "program": "dft", "energy_above_hull_meV_per_atom": 0, "magnetic_order": "none"}, "notes_on_the_results": {"notes": ["The cheapest pair is Si–Y (3.53 Å), whose exchange takes 4.34 eV.", "The mean distance to the atoms that were nearest to each site goes from 1.63 to 2.14 Å with Y on Si's site and from 2.27 to 2.06 Å with Si on Y's site. The distances that shorten by 0.4 Å or more, to under 3.6 Å, are 3 O–Si from 2.27 to 1.68 Å, 1 O–Y from 3.63 to 2.48 Å, 1 O–Y from 2.95 to 2.54 Å, 1 O–Y from 3.63 to 2.62 Å, 1 Si–Y from 3.53 to 3.12 Å, 1 O–Si from 2.25 to 1.85 Å and 27 more, which may include new bonds. Besides, 6 O move by 0.6 to 1.0 Å.", "The crystal's gap in r²SCAN is 5.45 eV, and the swap leaves no level deep in it, and no free electrons or holes. Its filled levels lie up to about 0.3 eV above the valence band.", "A learned potential (PET-OMat) gave DFT its first guesses. It also pushed the atoms around this pair to look for other minima, and the lowest that it reached in that way led DFT to a higher form. Also relaxed: Si–Y (3.53 Å) from a pushed guess, 0.70 eV higher; Si–Y (3.51 Å), 0.85 eV higher; Si–Y (3.49 Å), 0.87 eV higher."]}, "run_times": {"this_property": ["The learned potential PET-OMat, relaxations of a supercell with an antisite pair (88 atoms, 3 defect positions): 70 s on 16 vCPUs (AMD EPYC).", "r²SCAN relaxation in a fixed cell, 5 runs (88 atoms, 9 k-points): from 2.4 min (7 steps) to 7.0 min (8 steps) on 16 vCPUs (AMD EPYC), summing to 18 min.", "r²SCAN single point, 10 runs (88 atoms): from 71 s to 3.4 min (both of those: 9 k-points, spin-polarised) on 16 vCPUs (AMD EPYC), summing to 15 min.", "r²SCAN single point, 2 runs (11 atoms): 3 s (72 k-points) and 4 s (128 k-points) on 4 vCPUs (AMD EPYC).", "Together these used 9.1 vCPU-hours.", "Its runs, timed or not, include those on the perfect crystal."]}}